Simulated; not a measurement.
{"formula": "LiBH4", "space_group": "Ama2", "property": "refractive index and optical absorption", "method": {"name": "r²SCAN by independent particles, moved to HSE06's gap, without excitons, local fields, phonons or spin–orbit coupling", "program": "dft", "known_error": "In our tests on 54 crystals with direct gaps over 1.2 eV, it missed the refractive index measured below the gap by 3% on average, while Abbe numbers were about a quarter too high, and absorption near the edge was often only half the measured."}, "notes": ["The onsets share the error of HSE06's gap. In our tests on 19 crystals other than halides to which it gave over 6 eV, HSE06 missed the measured gap, mostly an edge of absorption, by 0.65 eV on average, and was usually too narrow.", "Coordinates of k are in the reciprocal axes of the conventional cell.", "The remaining notes are on the crystal's structure and ground state.", "A real form can lie above another if it is made at high pressure or temperature. DFT can also misrank two forms, as r²SCAN puts rutile above anatase, and hcp Co above bcc.", "The gap in r²SCAN is typically 20 to 30% too narrow, by our tests."], "caution": "The crystal's structure or ground state is in some doubt; see the notes after the results.", "values": {"refractive_index_at_long_wavelengths": 1.57, "electronic_permittivity": 2.47, "refractive_index_at_589_nm": 1.59, "birefringence_at_long_wavelengths": 0.003, "birefringence_at_589_nm": 0.003, "abbe_number": 48, "onset_of_direct_absorption_at_1_per_μm_eV": 7.58, "onset_above_band_gap_eV": 0.83, "onset_of_direct_absorption_at_10_per_μm_eV": 8.02, "direct_absorption_at_589_nm_per_μm": 0, "efficiency_of_an_ideal_solar_cell_0.5_μm_thick_by_direct_absorption_percent": 0.0}, "structure": {"cell": {"a": 6.275, "b": 5.653, "c": 5.642}, "sites": [["Li", "4a", 0, 0, 0], ["B", "4b", 0.25, 0.2359, 0.2385], ["H", "4b", 0.25, 0.0206, 0.2398], ["H", "4b", 0.25, 0.2878, 0.4473], ["H", "8c", 0.0922, 0.3152, 0.1408]], "relaxed_in": "r²SCAN", "starting_structure": "a calculated one from the Materials Project"}, "ground_state": {"method": "r²SCAN", "program": "dft", "energy_above_hull_meV_per_atom": 20, "magnetic_order": "none"}, "notes_on_the_results": {"notes": ["Every transition is moved up by 0.85 eV, which makes the least direct gap 7.54 eV, as in HSE06. The band gap in HSE06 is 6.75 eV, and without phonons nothing is absorbed between the two.", "The transition across r²SCAN's least direct gap, at the zone-boundary point k = (0, 1, 0), is allowed: its Kane energy 2|p|²/m is 1.06 eV, as a mean over polarisations (0.00 along a, 3.2 along b and 0.00 along c).", "Some polarisation reaches 1 per μm at 7.55 eV, and at 7.82 eV all of them do, a spread of 0.28 eV. By axis, it is first reached at 7.82 eV along a, 7.55 eV along b and 7.66 eV along c.", "Up to 15 eV, the mean ε₂, smoothed by 0.1 eV, has peaks of 5.4 at 9.3 eV, 5.7 at 10.0 eV and 4.4 at 11.1 eV.", "The remaining notes are on the crystal's structure and ground state.", "The crystal lies 20 meV per atom above another structure of this formula, one from the Materials Project in space group Pnma."]}, "run_times": {"this_property": ["HSE06 single point with band energies (12 atoms, 75 k-points, bands at 5 k-points): 8 s on 16 vCPUs (AMD EPYC).", "r²SCAN single point with independent-particle optics, 2 runs (12 atoms, 150 k-points): 7 s (1 k-point for the optics, 22 empty bands) and 32 s (30 empty bands, k·p interpolation between the k-points) on 4 vCPUs (AMD EPYC).", "Together these used 4.7 vCPU-minutes."]}}